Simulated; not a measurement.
{"film": "amorphous SiOₓ with x = 1.75", "guest": "Ba", "charge": "+2", "method": "Plane-wave PAW DFT in our DFT code, at Γ, in fixed periodic cells with one added atom of the guest. Many starts were proposed by a learned potential, and r²SCAN found every structure here, with a cutoff of 330 eV, coarse grids and a held total spin. Energies are single points at those structures, with a free spin and the program's search for lower electronic states, in r²SCAN, r²SCAN+rVV10 and PBEsol at 570 eV, and in HSE06 and DD-PBE0 at 510 eV. (The cutoffs are smooth, and the program's warnings quote their upper ends, 10% higher.) Another method may prefer another site, spin or path than r²SCAN's. DD-PBE0 is PBE0 with 1/ε∞ of exact exchange, here 0.43. A full shell with a wide gap was tested for a magnetic state only in r²SCAN. There is no spin–orbit coupling, and no thermal or zero-point term. A cell's highest filled and lowest empty Kohn–Sham levels are given where they lie at the guest, shifted for its images, which can put them outside the gap.", "cells": "The film is modelled by 5 periodic cells, with no surface, which were chosen from 12 for a low energy and a wide gap. Each was built from chosen groups, with no dangling bond, by Wooten, Winer and Weaire's bond switching on our own rough springs, at a chosen 2.2 g/cm³, so its chemistry is assumed, and a deposited film has more defects. The learned potential PET-MAD-S 1.6 then relaxed each, with or without a brief anneal, and kept whichever of 30 or more local disturbances lowered it, and r²SCAN+rVV10 relaxed it to zero stress. This record uses 2 of them.", "check_against_measurements": "This film and charge haven't been checked. In the method's main check, which it missed, singly charged ions' barriers in SiO₂ and As₂Se₃ were about a quarter too low. Six looser comparisons were from 56% too low to 31% too high, and four disputed or doubtful measurements were missed by factors of 2 to 9.", "known_errors": "Cells' barriers scatter by a median 21% of their mean. A missed chain leaves a barrier too high, and a missed site too low. Searched twice as hard from another seed, 11 barriers under 2.8 eV moved by a mean of 7% (37% at worst). Higher ones are usually too high: 11 moved by a mean of 12% (39% at worst), mostly downwards. The RPA, at r²SCAN's structures, differed from 113 full shells' barriers by a mean of 4%, and VASP's r²SCAN from 14 barriers by 1%. In cells four times as large, 9 barriers at charge +1 moved by a mean of 1.4%, and 3 other saddles weren't found again. Real films have rarer and deeper traps, and other defects, than a few small cells do.", "film_alone": {"atoms_in_a_cell": {"Si": 40, "O": 70}, "density_g_per_cm3": 2.28, "r²SCAN_permittivity_at_Γ_as_a_median_of_three_cells": {"static": 4.16, "optical": 2.35}, "gap_at_Γ_eV": {"r²SCAN": 4.88, "r²SCAN+rVV10": 4.83, "PBEsol": 4.38, "HSE06": 5.78, "DD-PBE0": 8.06}}, "definitions": "A cell's barrier is the highest top on the lowest chain of hops found that takes the guest from its lowest site to a site at least 10 Å away, and counts from the lowest site. The search, in r²SCAN, pulled the guest from the low sites in many directions, ran elastic bands between some of them, converged the saddles that mattered, and relaxed to both sides of each. The other methods were run only at the first site and r²SCAN's one or two highest tops, so they can miss their own highest. It's that atom's own barrier, with no field and no other defect. The charge is the whole cell's, and the barrier has no correction for its images. The film's strain energy is that of its atoms as they stand, with the guest taken away, over the untouched film. Its lasting change compares the last site with the first, each emptied and relaxed. Two of the film's atoms count as bonded up to 0.33 Å over their covalent radii's sum, unless both are Si, Ge, B or P and they share two or more N, O or C neighbours. A bond is listed as broken or made only if their distance also changes by over 0.5 Å, and a metal's contacts with metals, Si or Ge aren't listed.", "this_charge's_mean_energy_over_the_stablest_at_mid-gap_eV": {"r²SCAN": 0.0, "HSE06": 0.0}, "mean_barrier_eV": {"r²SCAN": 1.67, "r²SCAN+rVV10": 1.69, "PBEsol": 1.52, "HSE06": 1.59, "DD-PBE0": 1.55}, "methods_spread_percent_of_r²SCAN's": 10, "methods_agree_on_the_cells'_order": true, "rates": {"about": "log₁₀ of the rate a second of such a move, from each method's mean barrier, with an assumed prefactor of 10¹³ a second, no field, and the film and the charge unchanged. An error of 0.2 eV is 1.5 powers of ten at 400 °C.", "100 °C": {"r²SCAN": -9.6, "r²SCAN+rVV10": -9.8, "PBEsol": -7.5, "HSE06": -8.5, "DD-PBE0": -7.9, "r²SCAN's_slowest_and_fastest_cells": [-17.0, -2.0]}, "400 °C": {"r²SCAN": 0.5, "r²SCAN+rVV10": 0.3, "PBEsol": 1.6, "HSE06": 1.1, "DD-PBE0": 1.4, "r²SCAN's_slowest_and_fastest_cells": [-3.6, 4.7]}}, "by_cell": {"cell 1": {"search": "189 pulls and 5 bands met 14 sites and 6 converged saddles, in 5,137 force calls, of which the last 3,623 gained little or nothing.", "barrier_eV": {"r²SCAN": 2.22, "r²SCAN+rVV10": 2.23, "PBEsol": 1.94, "HSE06": 2.13, "DD-PBE0": 2.02}, "r²SCAN": {"lowest_site": {"film's_bonds_changed": "none", "neighbours_Å": "O 2.80, O 2.81, O 2.86, O 2.96, O 3.06, O 3.13, O 3.13, O 3.16, O 3.18", "cell's_moment_μB": 0, "lowest_empty_level": {"over_the_film's_valence_edge_eV": 3.26, "share_on_the_guest": 0.3}, "film's_strain_energy_eV": 1.07, "atoms_within_3.6_Å_of_the_guest_xyz": "O -0.82 -2.65 -0.38; O 2.34 -0.47 1.48; O -0.71 1.92 2.00; O 1.44 -1.29 -2.24; O -0.61 0.20 -2.99; O 1.76 2.03 1.59; O -2.38 -1.15 -1.68; O 1.42 -2.74 0.69; O 1.73 1.19 -2.38; Si 1.00 -0.01 -3.18"}, "highest_top": {"distance_from_the_lowest_site_Å": 4.3, "film's_bonds_changed_since_then": "none", "neighbours_Å": "O 2.56, O 2.56, O 2.61, O 2.70, O 3.10, O 3.15, O 3.17, O 3.24", "cell's_moment_μB": 0, "film's_strain_energy_eV": 1.93, "atoms_within_3.6_Å_of_the_guest_xyz": "O 0.93 0.00 -2.38; O 1.84 -1.63 -0.68; O -0.75 -1.02 2.28; O -1.75 2.05 -0.13; Si -0.79 0.50 2.89; O 0.76 1.05 2.81; O 0.62 -2.83 1.24; O 0.62 3.11 -0.08; Si 2.24 -0.97 -2.11; O -0.32 2.26 -2.30; Si -2.17 1.92 1.49; Si -0.76 3.09 -0.97; Si 0.27 1.19 -3.35; Si 1.84 -3.05 0.19"}, "hops": [{"top_eV": 2.22, "neighbours_at_the_top_Å": "O 2.56, O 2.56, O 2.61, O 2.70, O 3.10, O 3.15, O 3.17, O 3.24", "next_site_eV": 0.4, "neighbours_there_Å": "O 2.71, O 2.87, O 2.87, O 2.91, O 2.99, O 3.10, O 3.15", "guest_moves_Å": 7.6, "film's_largest_move_Å": 0.2, "lesser_sites_passed": 3}, {"top_eV": 1.7, "neighbours_at_the_top_Å": "O 2.51, O 2.60, O 2.65, O 2.66, O 2.88, O 3.23, O 3.39", "next_site_eV": 0.0, "neighbours_there_Å": "O 2.80, O 2.81, O 2.86, O 2.96, O 3.06, O 3.13, O 3.13, O 3.16, O 3.18", "guest_moves_Å": 4.5, "film's_largest_move_Å": 0.2}], "film's_bonds_changed_at_the_end": "none", "lasting_change_in_the_film_eV": 0.0}}, "cell 2": {"search": "226 pulls and 3 bands met 23 sites and 6 converged saddles, in 4,318 force calls, of which the last 3,601 gained little or nothing.", "barrier_eV": {"r²SCAN": 1.11, "r²SCAN+rVV10": 1.15, "PBEsol": 1.1, "HSE06": 1.06, "DD-PBE0": 1.07}, "r²SCAN": {"lowest_site": {"film's_bonds_changed": "none", "neighbours_Å": "O 2.79, O 2.89, O 2.92, O 2.96, O 2.96, O 2.99, O 3.14", "cell's_moment_μB": 0, "film's_strain_energy_eV": 1.01, "atoms_within_3.6_Å_of_the_guest_xyz": "O 2.03 -1.89 -0.25; O 2.33 0.07 -1.70; O -2.61 -0.43 -1.24; O -0.68 0.17 -2.88; O 1.54 1.44 2.08; O -0.78 2.25 1.81; O 0.88 3.01 -0.01; Si 0.74 2.83 1.61; Si -1.97 -0.85 -2.71; O -3.22 0.05 1.27; O 0.59 -3.24 1.32"}, "highest_top": {"distance_from_the_lowest_site_Å": 6.0, "film's_bonds_changed_since_then": "none", "neighbours_Å": "O 2.69, O 2.82, O 2.84, O 3.11", "cell's_moment_μB": 0, "lowest_empty_level": {"over_the_film's_valence_edge_eV": 2.5, "share_on_the_guest": 0.58}, "film's_strain_energy_eV": 0.96, "atoms_within_3.6_Å_of_the_guest_xyz": "O -0.78 2.05 -1.55; O 1.73 1.78 -1.33; O 2.81 -0.25 -0.30; O -2.86 0.73 -0.98; Si -2.17 1.46 -2.28; Si 0.62 2.85 -1.92; Si 3.18 1.33 -0.68; O -2.79 1.73 1.35; O -1.60 0.25 -3.19"}, "hops": [{"top_eV": 0.86, "top_is": "a site with next to no barrier beside it", "neighbours_at_the_top_Å": "O 2.76, O 2.78, O 2.99, O 2.99, O 3.02, O 3.34", "next_site_eV": 0.6, "neighbours_there_Å": "O 2.74, O 2.79, O 2.81, O 2.85, O 2.93, O 2.96, O 3.34", "guest_moves_Å": 5.8, "film's_largest_move_Å": 0.2, "lesser_sites_passed": 3}, {"top_eV": 1.11, "neighbours_at_the_top_Å": "O 2.69, O 2.82, O 2.84, O 3.11", "next_site_eV": 0.73, "neighbours_there_Å": "O 2.78, O 2.83, O 2.85, O 2.88, O 2.93, O 2.99, O 3.01, O 3.17, O 3.31", "guest_moves_Å": 4.0, "film's_largest_move_Å": 0.1, "lesser_sites_passed": 1}, {"top_eV": 0.91, "neighbours_at_the_top_Å": "O 2.62, O 2.64, O 2.67, O 2.84, O 2.98, O 3.16, O 3.27", "next_site_eV": 0.02, "neighbours_there_Å": "O 2.82, O 2.88, O 2.94, O 2.95, O 3.01, O 3.15, O 3.16", "guest_moves_Å": 4.1, "film's_largest_move_Å": 0.2}], "film's_bonds_changed_at_the_end": "none", "lasting_change_in_the_film_eV": 0.0}}}, "run_times": ["further relaxations at one charge, in r²SCAN at the searches' cutoff, in our DFT code, 2 runs (111 atoms): 52 to 70 s each on one H100.", "a stretch of the search for hops, in r²SCAN at the searches' cutoff, in our DFT code, 2 runs (111 atoms): 431 to 480 s each on one H100.", "single points in r²SCAN, with the search for lower states, in our DFT code, 4 runs (110 to 111 atoms): 92 to 263 s each on 8 vCPUs (AMD EPYC 9755).", "single points in r²SCAN, then r²SCAN+rVV10, then PBEsol, with the search for lower states, in our DFT code, 4 runs (111 atoms): 63 to 90 s each on 8 vCPUs (AMD EPYC 9755).", "single points in HSE06, then DD-PBE0, with the search for lower states, in our DFT code, 4 runs (111 atoms): 14 to 21 s each on one H100.", "relaxations of the film with the guest taken out, in r²SCAN at the searches' cutoff, in our DFT code, 2 runs (110 atoms): 117 to 130 s each on 4 vCPUs (AMD EPYC 9755)."]}